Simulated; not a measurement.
{"formula": "AgCrTiS4", "space_group": "P2", "property": "relaxed structure and formation energy", "method": {"name": "r²SCAN", "program": "dft", "known_error": "On compounds other than oxides and halides in our tests, it missed measured formation enthalpies by 0.06 eV per atom and volumes by 1.6% on average. Its competing phases and elements may have used any of our builds. Put on one zero, their energies agreed within 0.13 meV per atom in nine of ten, but about one magnetic run in fifty ended in another state."}, "notes": ["A learned potential took the relaxation's first steps, and DFT finished it. No distortion of lower symmetry was looked for, except any that an order of spins or orbitals brings, so the crystal may be unstable against one.", "The hull is built from a list of measured and predicted phases of these elements, in the same method. Most of those were relaxed by a learned potential and then loosely by DFT, which in a few left the potential's cell as it was.", "In our tests the cohesive energies of 22 transition metals missed by 0.4 eV per atom on average, and a compound carries its elements' errors in proportion.", "A label such as Ag1 counts that element's sites, in the structure's order.", "The formation energy is relative to fcc Ag, antiferromagnetic bcc Cr, ω-Ti (lower in r²SCAN than its usual form) and orthorhombic S₈.", "Its gap is called direct or indirect in the zone of the magnetic cell, which is twice as large as the crystal's primitive cell and folds its bands.", "r²SCAN can choose the wrong magnetic order, or give one to a crystal that really has none."], "caution": "Some of these results are doubtful; see the notes after them.", "values": {"formation_energy_eV_per_atom": -1.05, "energy_above_hull_meV_per_atom": 17, "cohesive_energy_eV_per_atom": 4.32, "band_gap_eV": 0.62, "gap_is_direct": true, "least_direct_gap_eV": 0.62, "density_g_per_cm3": 4.16, "volume_Å3_per_atom": 19.15, "magnetic_order": "antiferromagnetic", "kind_of_order_is_decided_in_this_method": true, "net_moment_μB_per_formula_unit": 0.0, "dimensions_of_bonding": 3, "is_polar": true, "nearest_neighbours_Å": {"Ti–S": 2.38, "Cr–S": 2.4, "Ag–S": 2.61}, "neighbours": {"Ag1": "6 S (2 at 2.62, 2 at 2.73 and 2 at 2.87 Å), 2 Ti at 3.23 Å and 1 Ag at 3.38 Å [AgS₆ octahedron, angles 77 to 107°]", "Ag2": "6 S (2 at 2.61, 2 at 2.74 and 2 at 2.82 Å), 2 Cr at 3.23 Å and 1 Ag at 3.38 Å [AgS₆ octahedron, angles 76 to 105°]", "Cr1 and Cr2": "6 S at 2.40 to 2.43 Å [CrS₆ octahedron]", "Ti1": "6 S (2 at 2.41, 2 at 2.44 and 2 at 2.49 Å) and 2 Ag at 3.23 Å [TiS₆ octahedron]", "Ti2": "6 S (2 at 2.38, 2 at 2.44 and 2 at 2.47 Å) [TiS₆ octahedron, angles 86 to 92°]", "S1": "1 Cr at 2.42 Å, 2 Ti at 2.44 and 2.49 Å and 2 Ag at 2.74 and 2.87 Å", "S2": "2 Cr at 2.41 and 2.43 Å, 1 Ti at 2.41 Å and 2 Ag at 2.73 and 2.82 Å", "S3": "1 Ti at 2.38 Å, 2 Cr at 2.41 and 2.42 Å and 1 Ag at 2.61 Å", "S4": "1 Cr at 2.40 Å, 2 Ti at 2.44 and 2.47 Å and 1 Ag at 2.62 Å"}, "shortest_distances_of_other_pairs_Å": {"Cr–Ti": 3.41, "Cr–Cr": 3.48, "Ti–Ti": 3.54}, "lowest_mixture_of_other_formulas": [{"formula": "AgCrS2", "space_group": "R-3m", "share_of_atoms": 0.571, "formation_energy_eV_per_atom": -0.744, "structure_is_by_analogy": true}, {"formula": "TiS2", "space_group": "P-3m1", "share_of_atoms": 0.429, "formation_energy_eV_per_atom": -1.498, "structure_is_from": "the Materials Project"}], "energy_above_that_mixture_meV_per_atom": 17}, "structure": {"cell": {"a": 5.994, "b": 6.936, "c": 6.457, "beta": 93.1}, "sites": [["Ag", "1a", 0, 0, 0], ["Ag", "1a", 0, 0.4867, 0], ["Cr", "1b", 0, 0.4827, 0.5], ["Cr", "1d", 0.5, 0.2267, 0.5], ["Ti", "1b", 0, 0.9888, 0.5], ["Ti", "1d", 0.5, 0.7178, 0.5], ["S", "2e", 0.1786, 0.7289, 0.7163], ["S", "2e", 0.1825, 0.2332, 0.7127], ["S", "2e", 0.321, 0.4753, 0.2893], ["S", "2e", 0.3246, 0.9783, 0.2885]], "relaxed_in": "r²SCAN", "before_relaxation": {"source": "a calculated one from the Alexandria database", "space_group": "P2", "cell": {"a": 5.965, "b": 6.906, "c": 6.54, "beta": 93.46}, "sites": [["Ag", "1a", 0, 0, 0], ["Ag", "1a", 0, 0.4981, 0], ["Cr", "1b", 0, 0.486, 0.5], ["Cr", "1d", 0.5, 0.2272, 0.5], ["Ti", "1b", 0, 0.9999, 0.5], ["Ti", "1d", 0.5, 0.7158, 0.5], ["S", "2e", 0.1786, 0.7311, 0.7139], ["S", "2e", 0.187, 0.2386, 0.7139], ["S", "2e", 0.3179, 0.4748, 0.2899], ["S", "2e", 0.3248, 0.9811, 0.2895]]}}, "notes_on_the_results": {"notes": ["Through its 6 S, Ag1 shares faces with 2 Ti, edges with 2 Ag, and corners with 8 Cr and 4 Ti. Through its 6 S, Ag2 shares faces with 2 Cr, edges with 2 Ag, and corners with 4 Cr and 8 Ti. Through its 6 S, Cr1 shares faces with 2 Ag, edges with 2 Cr and 4 Ti, and corners with 4 Ag. Through its 6 S, Cr2 shares edges with 2 Cr and 4 Ti, and corners with 8 Ag. Through its 6 S, Ti1 shares faces with 2 Ag, edges with 4 Cr and 2 Ti, and corners with 4 Ag. Through its 6 S, Ti2 shares edges with 4 Cr and 2 Ti, and corners with 8 Ag.", "Another structure of this formula, one from the Materials Project in space group I2_12_12_1, lies 13 meV per atom below the crystal. That structure has a formation energy of −1.063 eV per atom and 19.2 Å³ per atom, and is listed with 14 atoms in its primitive cell. On its own mesh of k-points, that structure's gap is 0.1 eV in r²SCAN (a full calculation may find another magnetic order, and a gap that differs by about 1 eV).", "The AgCrS₂ in the mixture lies 14 meV per atom below a measured form, which is in space group R3m (COD 1534298).", "Without a U, the gap in r²SCAN of a compound with moments on an open d shell can be several times too narrow."]}, "run_times": {"relaxation_and_ground_state": ["The learned potential PET-OMat, first guess at the structure, which DFT may not use (14 atoms): 10 s on 4 vCPUs (Intel Xeon).", "r²SCAN single point, 4 runs (14 atoms): from 18 s (72 k-points, light settings) to 28 s (72 k-points, spin-polarised, light settings) on 4 vCPUs (Intel Xeon), summing to 1.7 min.", "r²SCAN single point, 20 runs (spin-polarised): from 8 s (14 atoms, 90 k-points, light settings) to 55 s (28 atoms, 48 k-points, light settings) on 16 vCPUs, summing to 7.4 min.", "r²SCAN relaxation, 2 runs (spin-polarised): 27 s (14 atoms, 72 k-points, 7 steps) and 40 s (28 atoms, 48 k-points, 6 steps) on 16 vCPUs (AMD EPYC).", "r²SCAN single point with band energies, 2 runs (28 atoms, 80 k-points, spin-polarised): 52 s (bands at 15 k-points) and 94 s (bands at 96 k-points) on 16 vCPUs (AMD EPYC).", "Together these used 3.0 vCPU-hours."]}}